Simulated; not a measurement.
{"formula": "Ca2InBi5", "space_group": "Cmmm", "property": "plasma frequency and Fermi velocity", "method": {"name": "r²SCAN+rVV10", "program": "The DFT code and BoltzTraP2 26.3.1", "known_error": "In our tests on 28 metals, its plasma frequencies missed the measured ones by 13% in the median and were mostly too high, most of all in the magnets Fe and FeSn, at 1.7 and 2.6 times the measured."}, "notes": ["BoltzTraP2 interpolated the bands from 2763 irreducible k-points. The sums over the Fermi surface are at 300 K, without spin–orbit coupling. The plasma frequency is Drude's, unscreened. All electrons are taken to have one mean free path λ, which isn't calculated. Correlations that make electrons heavier are left out."], "structure": {"cell": {"a": 10.222, "b": 9.231, "c": 4.987}, "sites": [["Ca", "4g", 0.2377, 0, 0], ["In", "2c", 0.5, 0, 0.5], ["Bi", "2d", 0, 0, 0.5], ["Bi", "4f", 0.25, 0.25, 0.5], ["Bi", "4i", 0, 0.2657, 0]], "relaxed_in": "r²SCAN+rVV10", "starting_structure": "a calculated one from the Alexandria database"}, "values": {"plasma_frequency_eV": 5.83, "rms_fermi_velocity_1e5_m_per_s": 8.64, "resistivity_times_mean_free_path_1e-16_ohm_m2": 13.5, "lowest_plasma_frequency_eV": 5.56, "highest_plasma_frequency_eV": 6.11, "resistivity_times_mean_free_path_along_best_axis_1e-16_ohm_m2": 13.1, "resistivity_times_mean_free_path_along_worst_axis_1e-16_ohm_m2": 14.2}, "ground_state": {"method": "r²SCAN+rVV10", "program": "dft", "energy_above_hull_meV_per_atom": 83, "magnetic_order": "none"}, "notes_on_the_results": {"notes": ["The plasma frequency is 6.11 eV along a, 5.81 along c and 5.56 along b, with a root mean square of 5.83. On their own k-mesh, these sums have 0.51 states per eV and atom at the Fermi level.", "The resistivity times λ is 13.1 × 10⁻¹⁶ Ω m² along c, 13.3 along a and 14.2 along b, with a harmonic mean of 13.5."]}, "run_times": {"this_property": ["r²SCAN+rVV10 single point with band energies, 10 runs (8 atoms, 200 k-points): from 7 s (bands at 63 k-points) to 26 s (bands at 1,382 k-points) on 16 vCPUs (AMD EPYC), summing to 2.4 min.", "BoltzTraP2, band interpolation and Boltzmann transport, 5 runs (8 atoms, 6 bands): from 8 s (63 irreducible k-points) to 52 s (2,763 irreducible k-points) on 4 vCPUs (AMD EPYC), summing to 96 s.", "Together these used 45 vCPU-minutes."]}}